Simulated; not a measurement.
{"formula": "In4Se3S", "space_group": "Pmn2_1", "property": "band gap under pressure", "method": {"name": "r²SCAN+rVV10, from cells of slightly less and more volume with the shape and atoms relaxed, at 0 K", "program": "dft", "known_error": "In our tests of r²SCAN on nine mostly stiff crystals without moments, the gap's dE/d ln V was on average 1.0 eV from the measured one and its dE/dP 7 meV per GPa, though a soft crystal's error per GPa can be many times that."}, "notes": ["Its molecules, chains or layers are only weakly bound to one another, so the modulus, and any slope per GPa, is rough."], "caution": "Some of these results are doubtful; see the notes after them.", "structure": {"cell": {"a": 8.095, "b": 9.687, "c": 6.522}, "sites": [["In", "2a", 0, 0.1158, 0], ["In", "2a", 0, 0.8678, 0.4914], ["In", "4b", 0.2222, 0.3385, 0.4427], ["Se", "2a", 0, 0.8589, 0.8934], ["Se", "4b", 0.2425, 0.2735, 0.892], ["S", "2a", 0, 0.1121, 0.3845]], "relaxed_in": "r²SCAN+rVV10", "starting_structure": "a calculated one from the Alexandria database"}, "values": {"gap_slope_with_pressure_meV_per_GPa": -480, "gap_slope_with_log_volume_eV": 6.57, "least_direct_gap_slope_with_log_volume_eV": null, "hydrostatic_bulk_modulus_GPa": 13.7}, "ground_state": {"method": "r²SCAN+rVV10", "program": "dft", "energy_above_hull_meV_per_atom": 139, "band_gap_eV": 0.82, "magnetic_order": "none"}, "notes_on_the_results": {"notes": ["With 2% less and more volume (steps of 0.02 in ln V), and the shape and atoms relaxed, the pressure changes by +0.29 and −0.26 GPa, which is a bulk modulus of 13.7 GPa. Each 1% of volume changes a by 0.18%, b by 0.53% and c by 0.29%.", "The r²SCAN+rVV10 gap changes by −129 meV when squeezed and by +134 meV when stretched, so dE/d ln V is 6.57 eV and dE/dP is −479.6 meV per GPa.", "The least direct gap changes by −50 meV when squeezed and by +83 meV when stretched. Those make no single slope. The squeezed side alone gives a dE/d ln V of 2.48 eV and the stretched side 4.16, and neither counts as a result.", "In this method a strain lowers the structure's energy, so it is mechanically unstable, and these results are for it with its symmetry kept.", "The remaining notes are on the crystal's structure and ground state.", "At its size, the gap in r²SCAN+rVV10 is typically 20 to 40% too narrow, by our tests, and can be under half the real one."]}, "run_times": {"this_property": ["r²SCAN+rVV10 relaxation in a fixed cell, 8 runs (16 atoms, 72 k-points): from 18 s (1 step) to 58 s (7 steps) on 16 vCPUs (AMD EPYC), summing to 5.8 min.", "r²SCAN+rVV10 single point with band energies, 3 runs (16 atoms, bands at 53 k-points): from 23 s (24 k-points) to 28 s (54 k-points) on 16 vCPUs (AMD EPYC), summing to 76 s.", "Together these used 1.9 vCPU-hours."]}}